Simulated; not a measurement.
{"step": "NH* → H* + N*", "face": "CoSi₂(111)", "about": "Part of a network of reactions for the thermal atomic layer deposition of CoSi2 on itself. The slab was cut from the crystal at rev-vdW-DF2's lattice (a = 5.349 Å), and is 10.7 Å thick, with its lowest 50% of atoms held and Si outermost. In rev-vdW-DF2 it had the lowest surface energy of 18 endings of 9 low-index faces that aren't polar, each in its smallest cell, at chemical potentials midway between those of the film's equilibria with its two neighbouring solids. In rev-vdW-DF2's tests of this slab with Cl, CO and an adatom, a finer k-mesh than the energies' moved an energy of adsorption by up to 0.02 eV (1.6%), a wider cell (where the site was the same) by 0.01 eV (1.2%), and more held layers by 0.09 eV (7.5%), where the percentages are of those energies' mean size.", "method": "Plane-wave PAW DFT in our DFT code. rev-vdW-DF2 made the structures and vibrations, from starts that learned potentials proposed, and r²SCAN+rVV10, optB88-vdW and RPBE are single points on those structures. optB88-vdW is close kin to rev-vdW-DF2, so their agreement shows little, and RPBE has no dispersion, so it binds large fragments too weakly. A star marks what is adsorbed. Each fragment is alone in its cell on a clean face, where a film that grows is crowded and rough. Energies are electronic, with no zero-point energy unless they say so. The slab is Co36Si72, with its lowest 54 atoms held, in a cell of 1.12 nm² by 25 Å, with a dipole correction. Its k-mesh is 2×2 shifted for structures and 3×3 shifted for energies, which are extrapolated from a Gaussian smearing of 0.2 eV. Each energy had a search for lower electronic states. rev-vdW-DF2's also tested for a magnet, and the other methods have spin only where it found one. Wavenumbers are with the slab held still, so by the reduced mass the stretch of a bond to one of its atoms is too low, by up to about half where that atom is much the lighter. Reactants and products are each at their lowest found, and apart, from runs that aren't among those timed here. Atoms count as bonded within 1.22 times the sum of their covalent radii plus 0.1 Å, and hollows of different stacking aren't told apart.", "search": "The learned potential PET-MAD began 18 scans and 40 guesses with the bonds half made, and refined the lowest, which it also tried at 24 other places. Another learned potential climbed from 32 copies of the lowest tops. DFT tried 2 of the lowest paths, and a lower one may exist. Moves between sites and conformers are taken to be faster than the step. One calculator jumped between all these structures, which is the likely cause of any warning on its trajectory's energy.", "known_errors": ["Against 15 barriers of small molecules on Ru, Rh, Ir and NiAl, derived from measurements (three are those of functionals that match molecular beams, one of them RPBE), the mean absolute error was 0.41 eV (46% of the mean size) in rev-vdW-DF2, 0.50 (55%) in r²SCAN+rVV10, 0.35 (39%) in optB88-vdW and 0.16 (18%) in RPBE. On average rev-vdW-DF2 put the 7 from the gas 0.56 eV (77%) too low, the 5 splittings on the surface 0.29 eV (31%) too low and the 3 recombinations 0.28 eV (22%) too high. In rev-vdW-DF2, 29 differences between them of over 0.2 eV (0.87 on average) were 58% off, and 86% had the right sign. So rev-vdW-DF2 missed our pass mark (0.2 eV and 25%, with differences under 50% off and 85% right in sign). RPBE met it. Trends between faces are barely tested. No measured case had a halogen, a precursor or a large ligand, or was on Mo or a silicide.", "A random 162 steps were searched again on PET-MAD alone, about three times as hard and from another seed. In rev-vdW-DF2 its top was over 0.1 eV lower (about 14% of a typical barrier) in 24, and that much higher in 11. Only 10 of the lower ones were converged saddles that lead to the products, and those were at most 0.5 eV lower.", "As a test of the program alone, VASP made r²SCAN+rVV10 single points on the same structures for 1099 steps of smaller fragments without spin. Its barriers differed from our DFT code's by a mean 0.004 eV (0.6% of their mean size), and by at most 0.03."], "outcome": "The top is a saddle that was converged on DFT's forces, with a negative curvature along its mode. DFT relaxations from its two sides gave the structures before and after it. Those could stop at 0.05 eV/Å, so either may be a shelf and no true minimum.", "top_above_the_reactants_eV": {"rev-vdW-DF2": 1.7, "r²SCAN+rVV10": 1.85, "optB88-vdW": 1.69, "RPBE": 1.69, "range": "0.16 eV, 9% of their mean size (0.16 eV without RPBE)"}, "reaction_energy_eV": {"rev-vdW-DF2": 0.59, "r²SCAN+rVV10": 0.35, "optB88-vdW": 0.64, "RPBE": 0.84, "range": "0.49 eV, 81% of their mean size (0.29 eV without RPBE)", "signs": "agree"}, "rates": {"about": "By transition-state theory, at kT/h over the highest in free energy of the top and the two sides, with no tunnelling, diffusion or count of equivalent paths. Where two fragments meet, a constant is per site, and is to be multiplied by both coverages. The adsorbate's atoms vibrate harmonically on a rigid slab, with imaginary modes and those under 50 cm⁻¹ raised to that, which understates the entropy of what is loosely bound.", "°C": [200, 300, 400], "forward": {"rev-vdW-DF2_zero_point_change_to_the_top_eV": -0.18, "rev-vdW-DF2_prefactor_over_the_top_at_300_°C_per_s": "8.6e+12", "log10_rate_constant_per_s": {"rev-vdW-DF2": [-3.4, -0.5, 1.6], "r²SCAN+rVV10": [-5.0, -1.8, 0.5], "optB88-vdW": [-3.3, -0.4, 1.6], "RPBE": [-3.2, -0.4, 1.7], "range": [1.8, 1.4, 1.2], "range_without_RPBE": [1.7, 1.4, 1.1]}}, "backward": {"rev-vdW-DF2_zero_point_change_to_the_top_eV": -0.06, "rev-vdW-DF2_prefactor_over_the_top_at_300_°C_per_s": "8.1e+12", "log10_rate_constant_per_s": {"rev-vdW-DF2": [1.6, 3.6, 5.0], "r²SCAN+rVV10": [-2.6, 0.2, 2.1], "optB88-vdW": [2.2, 4.1, 5.5], "RPBE": [4.4, 5.9, 7.0], "range": [7.0, 5.7, 4.9], "range_without_RPBE": [4.8, 3.9, 3.4]}}}, "in_rev-vdW-DF2": {"apart": {"NH*": "N to 1 Co and 2 Si", "H*": "H to 1 Co and 1 Si", "N*": "N to 2 Co and 2 Si"}, "along_the_path": {"before": {"eV_against_the_top_on_the_structures_mesh": -1.71, "parting_N1–H2_Å": 1.02, "bonded": "N to 1 Co and 2 Si"}, "top": {"eV_against_the_top_on_the_structures_mesh": 0.0, "parting_N1–H2_Å": 1.61, "bonded": "N to 1 Co and 2 Si; H to 1 Co and 1 Si"}, "after": {"eV_against_the_top_on_the_structures_mesh": -0.24, "parting_N1–H2_Å": 2.25, "bonded": "N to 1 Co and 2 Si; H to 1 Co and 1 Si"}}, "at_the_top": {"bonds_to_the_slab_Å": {"N1–Si(s)": [1.81, 1.81], "N1–Co(s)": [2.02], "H2–Co(s)": [1.63], "H2–Si(s)": [1.77]}, "bader_charge_e": -1.89, "bader_charges_e": {"N1": -1.74, "H2": -0.14}, "work_function_eV": {"clean": 5.15, "with_it": 5.16}, "d_band_centre_of_the_bonded_atoms_when_clean_eV": -1.26, "largest_move_of_a_slab_atom_Å": 0.51, "wavenumbers_cm-1": "899i 427 484 537 672 1338", "structure_Å": "N1 0.00 0.00 1.08; H2 -0.01 1.58 0.78; Co(s) 0.00 0.93 -0.71; Si(s) 1.61 -0.46 0.38; Si(s) -1.61 -0.46 0.39; Si(s) 0.00 3.15 -0.04"}}, "notes_on_the_results": {"doubts": ["N* moves an atom of the slab by 0.81 Å, so it doesn't simply lie on the face as that was cut."]}, "run_times": ["a search for a fragment's poses with the learned potential PET-MAD (110 atoms): 254 s on 16 vCPUs (AMD EPYC).", "a search for a step's saddles with the learned potential PET-MAD (110 atoms): 664 s on 16 vCPUs (AMD EPYC).", "rev-vdW-DF2 search for a saddle and its ends in our DFT code, with the learned potential PET-MAD choosing the steps (110 atoms): 862 s on 16 vCPUs (AMD EPYC).", "rev-vdW-DF2 relaxation of a slab in our DFT code (108 atoms): 32 s on 16 vCPUs (AMD EPYC).", "rev-vdW-DF2 single point on a slab in our DFT code, with a search for lower electronic states, 3 runs (108 to 110 atoms): 21 to 379 s each on 16 vCPUs (AMD EPYC).", "r²SCAN+rVV10 single point on a slab in our DFT code, with a search for lower electronic states, 2 runs (108 to 110 atoms): 135 to 302 s each on 16 vCPUs (AMD EPYC).", "optB88-vdW single point on a slab in our DFT code, with a search for lower electronic states, 2 runs (108 to 110 atoms): 38 to 58 s each on 16 vCPUs (AMD EPYC).", "RPBE single point on a slab in our DFT code, with a search for lower electronic states, 2 runs (108 to 110 atoms): 31 to 48 s each on 16 vCPUs (AMD EPYC).", "searches for saddles and their ends with a learned potential, and not DFT (110 atoms): 10 s on one shared H100.", "rev-vdW-DF2 force constants of an adsorbate by finite differences in our DFT code (110 atoms): 197 s on 16 vCPUs (AMD EPYC)."]}